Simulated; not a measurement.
{"material": "amorphous SiO₂/largely crystalline HfO₂ with an oxide layer of 75% Pa and 25% B", "family": "dipole layers between amorphous silica and largely crystalline hafnia", "design": {"dopant": "B", "codopant": "Pa", "share": 75}, "added_cations_1e14_per_cm2": {"B": 1.81, "Pa": 5.44}, "method": "Learned potentials made this structure. NEP89 quenched the two films, and PET-MAD relaxed them, and then, with every mass set to 25 u, melted the middle of the stack at 5000 K, held it at 3200 K for 4.5 ps, cooled it to 1400 K in 9 ps and then to 100 K, and relaxed it. r²SCAN at 500 eV (PAW, Γ point, dipole correction) then relaxed it for up to 12 steps, towards 0.12 eV/Å. Atoms tagged 0 stayed where the potentials put them, and those tagged 2 moved as one body. The undoped stacks' and crystalline oxides' values were calculated beforehand in the DFT code, with the same PAW files. A threshold shift is the vacuum step of a blank, which is the same stack with a layer of HfO₂, less this stack's.", "check_against_measurements": "This method missed its check: for six elements, differences between mean shifts were 0.32 V off, where 0.25 was allowed and predicting no change gives 0.44. That supports a large change's direction, and not its size. The other quantities are unchecked. No measured shift was compared for B. No measured shift was compared for Pa.", "limits": "There is no silicon channel, gate metal or fixed charge, and the layer was put at the interface by hand. The potentials have no explicit long-range electrostatics. PET-MAD's energies favour large dipoles more than r²SCAN's do, so it probably exaggerates differences between layers. The slab's free faces can set its gap. The melt's height is fixed by an assumed volume for each oxide, which the added thickness mostly repeats.", "note": "This is one small glass. Its step scatters from glass to glass by 0.6 to 1.2 V, depending on the layer, so only the mean of many is a prediction. A state's shares are as the DFT code divides it among the atoms, and another division would give other shares.", "zero_of_the_shifts": "The blank only adds HfO₂ to HfO₂, which should shift nothing, yet its vacuum step lies 0.26 ± 0.05 V from that of the stack with no layer, for an unknown cause. So the zero of these shifts is unsure by about that much, and those from the blank were mostly more negative than the measured ones. This layer's mean shift is negative from the blank and positive from the stack with no layer, so the calculation doesn't show which way it moves a threshold.", "threshold_shift_of_all_cells_V": {"mean": -0.244, "standard_error": 0.064, "cells": 126, "mean_from_the_stack_with_no_layer": 0.022}, "r2SCAN": {"vacuum_step_hafnia_less_silica_eV": -1.51, "slab_gap_eV": 3.117, "highest_filled_state_shares": {"Si": 0.02, "O": 0.92, "Hf": 0.01, "B": 0.0, "Pa": 0.05}, "lowest_empty_state_shares": {"Si": 0.0, "O": 0.14, "Hf": 0.02, "B": 0.0, "Pa": 0.84}, "threshold_shift_V": -0.403, "largest_force_left_eV_per_angstrom": 0.063, "dopants": {"B": {"effective_coordination_number": 3.45, "oxygen_bond_angstrom": 1.426, "share_of_its_oxygens_on_Si": 0.86, "share_of_its_oxygens_on_Hf": 0.29}, "Pa": {"effective_coordination_number": 5.96, "oxygen_bond_angstrom": 2.221, "share_of_its_oxygens_on_Si": 0.21, "share_of_its_oxygens_on_Hf": 0.71}}, "Si_O_Si_bridges": 41, "oxygens_on_one_Si": 14, "O_O_bonds": 0}, "structure_from_the_learned_potentials": {"cell_angstrom": [10.5, 10.5, 30.0], "elements": "Si Si O O O O Si Si O Si Si Si O O Si O O O O O Si Si Si O Si Si O O Si Si O Si O O O O O Si Si O O O O O O O O O O O Si O Si O O O Si O O O Si O O O O O O O O Si Si O O O O O O O O Hf Hf O Hf Hf O O Hf O O Hf Hf O O O Hf O O O O O O O Hf O O Hf Hf Hf Hf O O Hf Hf O O O Hf Hf O O O O O O Hf O O Hf Hf O O O O Hf O O Hf O O O Hf O Hf O B Pa Pa O Pa O O O O Pa B O O O O Pa O O O Pa O O O O O O", "tags": "01010001011101111101010101100000111011110001101110110101101000011001101012222211222222211221121212121111111222211221222111212212121221111122111111111111111111111111111111", "positions_angstrom": [[0.085, 1.847, 6.501], [1.393, 8.605, 9.644], [5.733, 1.923, 9.163], [9.96, 3.118, 10.34], [9.48, 2.924, 5.87], [9.494, 8.159, 6.441], [8.336, 3.964, 6.496], [9.984, 8.877, 12.086], [6.788, 7.422, 6.211], [2.611, 2.92, 11.227], [6.988, 2.09, 10.15], [5.027, 10.314, 13.011], [6.843, 3.628, 5.922], [4.004, 0.947, 19.41], [4.027, 8.125, 14.896], [1.381, 2.502, 15.318], [5.34, 7.23, 15.06], [2.187, 1.395, 10.79], [8.656, 5.58, 6.392], [5.594, 2.551, 21.004], [0.212, 9.227, 6.792], [10.49, 3.947, 11.582], [4.4, 2.756, 8.768], [9.34, 5.091, 11.661], [8.275, 7.118, 6.873], [6.876, 7.549, 9.671], [2.49, 9.595, 10.349], [4.267, 8.167, 5.429], [3.259, 9.254, 6.18], [3.869, 7.798, 8.548], [1.657, 8.867, 6.068], [5.261, 3.991, 6.183], [8.981, 10.134, 11.699], [7.127, 6.292, 10.696], [1.629, 4.759, 14.147], [4.216, 2.88, 5.558], [4.098, 9.313, 13.86], [7.615, 4.482, 14.449], [2.687, 5.673, 15.004], [3.774, 3.314, 10.164], [1.594, 2.156, 5.952], [10.28, 0.24, 6.305], [2.362, 7.375, 8.976], [2.709, 7.219, 14.488], [0.304, 9.496, 13.339], [8.092, 7.309, 8.493], [8.283, 1.545, 9.358], [4.056, 0.258, 11.759], [7.218, 3.624, 10.665], [3.715, 9.208, 7.75], [7.701, 4.979, 11.46], [5.221, 7.787, 9.547], [5.203, 6.975, 6.108], [5.093, 2.959, 16.449], [8.313, 3.641, 8.077], [6.365, 9.464, 12.574], [7.388, 10.015, 11.43], [0.012, 2.103, 8.102], [0.334, 8.236, 10.836], [4.516, 6.73, 7.548], [3.172, 1.799, 6.229], [5.078, 5.465, 5.483], [3.427, 1.845, 7.84], [2.822, 2.786, 12.862], [1.547, 4.168, 11.115], [3.462, 0.288, 5.672], [4.916, 3.97, 7.795], [5.545, 0.966, 14.033], [6.8, 1.033, 11.343], [9.313, 2.744, 8.97], [1.55, 3.123, 13.836], [0.502, 9.185, 8.41], [10.464, 7.537, 15.471], [4.308, 4.263, 22.758], [1.831, 2.508, 24.516], [4.64, 6.013, 24.569], [9.89, 2.506, 24.57], [1.832, 6.01, 24.516], [8.129, 9.605, 20.811], [9.056, 2.758, 18.853], [3.198, 9.51, 23.042], [7.08, 9.511, 24.514], [5.785, 7.759, 24.144], [0.534, 4.255, 24.145], [4.308, 0.761, 22.759], [1.78, 7.76, 22.557], [0.533, 7.756, 24.144], [3.632, 8.58, 16.407], [2.834, 7.329, 18.736], [0.536, 0.756, 24.145], [8.448, 9.509, 23.042], [6.402, 10.348, 18.338], [1.311, 10.101, 15.837], [9.56, 0.757, 22.758], [6.527, 4.149, 17.213], [7.03, 7.756, 22.557], [2.381, 2.501, 20.864], [1.831, 9.508, 24.516], [10.394, 4.038, 19.599], [7.082, 6.012, 24.517], [0.236, 7.763, 18.864], [2.995, 9.436, 20.923], [6.665, 4.258, 20.527], [8.155, 2.561, 20.728], [9.955, 3.01, 17.003], [9.476, 6.05, 19.338], [1.674, 4.387, 20.463], [3.197, 6.012, 23.043], [5.783, 0.759, 24.145], [4.64, 9.509, 24.569], [7.078, 2.508, 24.514], [1.692, 7.82, 20.392], [9.459, 9.4, 19.213], [9.891, 6.007, 24.567], [1.78, 4.259, 22.559], [5.102, 5.734, 17.093], [8.447, 2.506, 23.044], [8.448, 6.007, 23.042], [4.638, 2.512, 24.571], [8.222, 7.71, 19.066], [2.132, 9.714, 18.447], [7.138, 9.585, 15.589], [9.558, 4.255, 22.759], [0.494, 6.163, 20.709], [3.198, 2.511, 23.042], [7.03, 0.758, 22.558], [0.481, 9.646, 20.518], [5.783, 4.26, 24.146], [0.044, 4.686, 16.053], [7.028, 4.261, 22.56], [7.846, 4.588, 18.808], [1.78, 0.761, 22.558], [9.559, 7.758, 22.755], [6.756, 7.746, 20.437], [1.886, 5.678, 16.425], [5.329, 3.972, 18.896], [0.143, 1.02, 16.634], [9.135, 0.756, 15.327], [4.309, 7.761, 22.756], [9.89, 9.507, 24.569], [2.012, 0.568, 20.213], [3.01, 5.981, 20.882], [4.26, 5.91, 19.01], [8.133, 5.95, 20.961], [5.268, 5.927, 15.613], [9.174, 9.094, 14.79], [6.381, 0.807, 20.368], [5.564, 9.431, 20.7], [1.337, 8.276, 16.874], [6.666, 5.357, 15.481], [9.151, 4.876, 14.678], [5.448, 7.689, 18.811], [9.798, 9.508, 17.158], [6.595, 1.038, 15.892], [2.906, 0.236, 10.999], [7.311, 9.016, 10.176], [1.692, 1.704, 18.202], [9.734, 0.909, 18.729], [2.784, 4.367, 18.742], [3.506, 2.484, 17.699], [4.313, 0.648, 16.832], [9.739, 5.746, 17.393], [7.352, 3.037, 15.17], [4.401, 9.479, 18.324], [8.946, 7.919, 12.928], [0.167, 3.052, 12.941], [7.314, 2.254, 17.797], [7.104, 4.771, 12.951], [4.192, 5.126, 14.994], [5.613, 5.98, 20.578]]}, "structure_after_r2SCAN": {"cell_angstrom": [10.5, 10.5, 30.0], "elements": "Si Si O O O O Si Si O Si Si Si O O Si O O O O O Si Si Si O Si Si O O Si Si O Si O O O O O Si Si O O O O O O O O O O O Si O Si O O O Si O O O Si O O O O O O O O Si Si O O O O O O O O Hf Hf O Hf Hf O O Hf O O Hf Hf O O O Hf O O O O O O O Hf O O Hf Hf Hf Hf O O Hf Hf O O O Hf Hf O O O O O O Hf O O Hf Hf O O O O Hf O O Hf O O O Hf O Hf O B Pa Pa O Pa O O O O Pa B O O O O Pa O O O Pa O O O O O O", "tags": "01010001011101111101010101100000111011110001101110110101101000011001101012222211222222211221121212121111111222211221222111212212121221111122111111111111111111111111111111", "positions_angstrom": [[0.085, 1.847, 6.501], [1.412, 8.626, 9.638], [5.733, 1.923, 9.163], [9.956, 3.097, 10.352], [9.48, 2.924, 5.87], [9.494, 8.159, 6.441], [8.336, 3.964, 6.496], [10.005, 8.997, 12.045], [6.788, 7.422, 6.211], [2.611, 2.934, 11.199], [6.982, 2.117, 10.15], [5.041, 10.423, 13.009], [6.843, 3.628, 5.922], [4.069, 0.952, 19.446], [4.001, 8.259, 14.903], [1.379, 2.641, 15.303], [5.334, 7.408, 15.132], [2.177, 1.412, 10.772], [8.656, 5.58, 6.392], [5.585, 2.618, 20.959], [0.212, 9.227, 6.792], [10.499, 3.977, 11.547], [4.4, 2.756, 8.768], [9.359, 5.13, 11.605], [8.275, 7.118, 6.873], [6.87, 7.556, 9.666], [2.52, 9.615, 10.329], [4.267, 8.167, 5.429], [3.259, 9.254, 6.18], [3.869, 7.798, 8.548], [1.657, 8.867, 6.068], [5.261, 3.991, 6.183], [8.948, 10.186, 11.62], [7.124, 6.318, 10.712], [1.714, 4.836, 14.07], [4.216, 2.88, 5.558], [4.105, 9.496, 13.939], [7.677, 4.6, 14.484], [2.78, 5.769, 14.889], [3.785, 3.328, 10.158], [1.594, 2.156, 5.952], [10.28, 0.24, 6.305], [2.362, 7.375, 8.976], [2.759, 7.319, 14.38], [0.338, 9.742, 13.222], [8.092, 7.309, 8.493], [8.273, 1.559, 9.364], [4.052, 0.31, 11.759], [7.211, 3.652, 10.671], [3.715, 9.208, 7.75], [7.717, 5.003, 11.452], [5.215, 7.776, 9.547], [5.203, 6.975, 6.108], [5.054, 3.021, 16.455], [8.313, 3.641, 8.077], [6.325, 9.506, 12.552], [7.354, 10.04, 11.404], [0.012, 2.103, 8.102], [0.353, 8.292, 10.839], [4.516, 6.73, 7.548], [3.172, 1.799, 6.229], [5.078, 5.465, 5.483], [3.427, 1.845, 7.84], [2.837, 2.812, 12.833], [1.551, 4.188, 11.071], [3.462, 0.288, 5.672], [4.916, 3.97, 7.795], [5.59, 1.084, 14.022], [6.781, 1.067, 11.347], [9.313, 2.744, 8.97], [1.581, 3.196, 13.796], [0.502, 9.185, 8.41], [10.475, 7.63, 15.459], [4.309, 4.315, 22.732], [1.832, 2.559, 24.49], [4.641, 6.064, 24.544], [9.891, 2.557, 24.545], [1.832, 6.062, 24.491], [8.12, 9.668, 20.8], [9.047, 2.829, 18.802], [3.198, 9.561, 23.017], [7.081, 9.563, 24.489], [5.786, 7.81, 24.119], [0.535, 4.307, 24.12], [4.309, 0.812, 22.733], [1.781, 7.812, 22.532], [0.534, 7.808, 24.119], [3.53, 8.66, 16.421], [2.848, 7.406, 18.706], [0.537, 0.808, 24.12], [8.449, 9.56, 23.017], [6.418, 10.366, 18.356], [1.181, 10.047, 15.764], [9.561, 0.809, 22.732], [6.527, 4.236, 17.126], [7.031, 7.808, 22.532], [2.416, 2.555, 20.791], [1.832, 9.56, 24.49], [10.365, 4.066, 19.656], [7.083, 6.063, 24.492], [0.24, 7.852, 18.894], [2.998, 9.477, 20.895], [6.688, 4.306, 20.498], [8.13, 2.606, 20.682], [10.023, 3.076, 17.03], [9.506, 6.107, 19.318], [1.659, 4.44, 20.444], [3.198, 6.064, 23.018], [5.784, 0.81, 24.12], [4.64, 9.56, 24.544], [7.079, 2.56, 24.489], [1.707, 7.876, 20.384], [9.459, 9.47, 19.213], [9.892, 6.058, 24.542], [1.781, 4.311, 22.534], [5.104, 5.794, 17.052], [8.448, 2.558, 23.018], [8.448, 6.059, 23.017], [4.638, 2.564, 24.545], [8.241, 7.761, 19.052], [2.121, 9.764, 18.454], [7.222, 9.772, 15.478], [9.559, 4.306, 22.733], [0.5, 6.216, 20.698], [3.198, 2.563, 23.017], [7.031, 0.81, 22.533], [0.467, 9.726, 20.54], [5.783, 4.312, 24.121], [0.181, 4.682, 16.012], [7.029, 4.312, 22.534], [7.862, 4.679, 18.718], [1.781, 0.813, 22.532], [9.56, 7.81, 22.73], [6.762, 7.792, 20.41], [1.996, 5.806, 16.32], [5.316, 4.037, 18.864], [0.242, 1.071, 16.708], [9.222, 0.908, 15.412], [4.31, 7.812, 22.731], [9.891, 9.558, 24.544], [1.987, 0.6, 20.197], [3.011, 6.046, 20.849], [4.266, 5.971, 18.996], [8.134, 5.987, 20.931], [5.31, 6.07, 15.59], [9.371, 9.32, 14.78], [6.39, 0.851, 20.384], [5.552, 9.47, 20.66], [1.311, 8.209, 16.898], [6.737, 5.548, 15.468], [9.223, 4.947, 14.728], [5.461, 7.715, 18.776], [9.825, 9.558, 17.189], [6.552, 1.098, 15.936], [2.911, 0.261, 10.987], [7.278, 9.033, 10.158], [1.786, 1.76, 18.175], [9.785, 0.99, 18.752], [2.761, 4.459, 18.71], [3.657, 2.559, 17.921], [4.448, 0.683, 16.896], [10.049, 5.789, 17.434], [7.362, 3.212, 15.303], [4.39, 9.489, 18.343], [9.036, 8.078, 12.993], [0.182, 3.127, 12.934], [7.27, 2.317, 17.821], [7.179, 4.797, 12.973], [4.299, 5.262, 14.88], [5.62, 6.021, 20.559]]}, "run_times": ["melt and quench of 2 cells with the learned potential PET-MAD, 64 runs (170 atoms): 2,174 to 5,826 s each on 4 vCPUs (AMD EPYC, Intel Xeon).", "r²SCAN relaxation, 128 runs (170 atoms): 224 to 2,794 s each on 16 vCPUs (AMD EPYC, Intel Xeon).", "HSE06 single point, 4 runs (170 atoms): 547 to 1,471 s each on 16 vCPUs (AMD EPYC, Intel Xeon)."]}